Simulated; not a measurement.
{"formula": "ZnSe", "space_group": "F-43m", "property": "the optical frequencies, with the atoms that move in each", "method": {"name": "lattice dynamics at Γ, starting from the crystal as relaxed in LDA", "program": "our DFT code", "run_in": "LDA", "as_run": ["Our DFT code calculated the vibrations at Γ by perturbation theory in LDA, for the relaxed crystal."], "in_general": "The harmonic frequencies at the zone centre of the primitive cell are calculated in the ground state's own method and magnetic order, for a metal or an insulator. They leave out the longitudinal shift, anharmonicity and the rest of the zone, so they can't show that a crystal is stable. Against 15 or more crystals' measurements, r²SCAN's and HSE06's highest frequency was typically 2 or 3% off, more if soft. Our DFT code gives the force constants, or VASP the forces on displaced atoms, from which our own scripts take them. The scripts impose the crystal's symmetry and the acoustic sum rule, and find the modes."}, "notes": ["Our DFT code calculated the vibrations at Γ by perturbation theory in LDA, for the relaxed crystal."], "structure": {"cell": {"a": 5.568}, "sites": [["Zn", "4a", 0, 0, 0], ["Se", "4c", 0.25, 0.25, 0.25]], "relaxed_in": "LDA", "starting_structure": "a measured one from the Crystallography Open Database"}, "values": {"lowest_optical_vibration_at_Γ_in_cm⁻¹": 218, "highest_vibration_at_Γ_without_the_longitudinal_shift_in_cm⁻¹": 218}, "notes_on_the_results": {"notes": ["Optical vibrations at Γ in cm⁻¹: 218 (×3). Its kinetic energy is 55% Zn and 45% Se. In a polar crystal these are the transverse frequencies.", "Each element's frequency in cm⁻¹, if one of its atoms moved in every primitive cell, all in step, with the other atoms held, as a root mean square over sites and directions: Zn 161 and Se 147. That leaves out the forces between an atom and its own copies, the nearest 3.9 Å away, so an atom that moved alone could be far faster. The root mean square of all the frequencies at Γ, with the three acoustic ones as zero, is 154 cm⁻¹."]}, "run_times": {"this_calculation": ["Our DFT code, LDA DFPT Γ-point phonons with their ground state (2 atoms, 8×8×8 k-mesh): 4 s on 4 vCPUs (Intel Xeon)."]}}